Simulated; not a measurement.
{"formula": "Ba5OS4", "space_group": "I4", "property": "large polarons", "method": {"name": "r²SCAN+rVV10, by Fröhlich's model and Feynman's solution of it, from the band masses, the Born charges and the vibrations at Γ, with the response to a field in r²SCAN", "program": "dft", "known_error": "In our tests on six simple semiconductors and halides, the electrons' coupling lay within 20% of the value that follows from measurements in five (listed by Devreese, arXiv:cond-mat/0004497) and was half of it in CuCl (whose measured phonon we took from memory), and holes, edges of d or f bands and compounds of Pb, Bi or Po weren't tested."}, "notes": ["Masses are in electron masses, at the polar phonons' energy from each band edge, and α is the Fröhlich coupling. The model leaves out short-range forces, which can trap a carrier whatever its α.", "Here k is in the reciprocal vectors of the cell that is given.", "The remaining notes are on the crystal's structure and ground state.", "The gap in r²SCAN+rVV10 is typically 20 to 30% too narrow, by our tests."], "caution": "Some of these results are doubtful; see the notes after them.", "values": {"electron_frohlich_coupling": null, "electron_polaron_binding_meV": null, "electron_polaron_mass_m_e": null, "hole_frohlich_coupling": 4.22, "hole_polaron_binding_meV": 135, "hole_polaron_mass_m_e": 4.5, "mean_longitudinal_polar_phonon_meV": 30}, "structure": {"cell": {"a": 9.801, "c": 6.342}, "sites": [["Ba", "2a", 0, 0, 0], ["Ba", "8c", 0.0901, 0.2789, 0.4544], ["O", "2a", 0, 0, 0.4013], ["S", "8c", 0.0945, 0.3002, 0.9507]], "relaxed_in": "r²SCAN+rVV10", "starting_structure": "a calculated one from the Alexandria database"}, "ground_state": {"method": "r²SCAN+rVV10", "program": "dft", "energy_above_hull_meV_per_atom": 62, "magnetic_order": "none"}, "notes_on_the_results": {"notes": ["ε∞ is 4.37 and ε₀ is 20.4, and 1/ε∞ − 1/ε₀, as a mean over directions, is 0.178. The longitudinal polar modes that screen most lie between 13 and 37 meV.", "Electrons, at the zone-boundary point k = (1, 0, 0): the conductivity mass is 0.52, and α uses ⟨√m⟩² = 0.55. Summed over the polar modes, α is 2.85, and with a mean phonon of 30 meV the length √(ħ/2mω) is 15.1 Å. The polaron is bound by 89.0 meV, and its mass is 1.0. With the band's anisotropy, the coupling is taken to add to the polaron's mass as α = 3.16 would in a round band. By direction and band, the masses run from about 0.39 to 1.3 or more, so one mass stands for them only roughly. None of these numbers for the electrons counts as a value, since in r²SCAN+rVV10 another valley at the zone-boundary point k = (0.5, 0.5, 0), or a flat stretch of the band, lies within 0.05 eV of their edge, and the model leaves that out.", "Holes, at Γ: the conductivity mass is 1.1, and α uses ⟨√m⟩² = 1.2, over 2 bands. Summed over the polar modes, α is 4.22, and with a mean phonon of 30 meV the length √(ħ/2mω) is 10.2 Å. The polaron is bound by 135 meV, and its mass is 4.5. With the band's anisotropy, the coupling is taken to add to the polaron's mass as α = 5.18 would in a round band. The bands' mixing, which is left out, would make the polaron heavier. By direction and band, the masses run from about 0.33 to 5.2 or more, so one mass stands for them only roughly. Another valley at a point near k = (1, 0, 0.01), 0.06 eV further from the gap, is left out."]}, "run_times": {"this_property": ["r²SCAN+rVV10 finite-difference Γ-point phonons with their ground state (10 atoms, 45 k-points): 44 s on 16 vCPUs (AMD EPYC).", "r²SCAN DFPT permittivity and Born charges with their ground state (10 atoms, 45 k-points, further k-points of its own for the field's response): 23 s on 4 vCPUs (Intel Xeon 6975P-C).", "r²SCAN+rVV10 single point with band energies, 2 runs (10 atoms, 32 k-points, bands at 49 k-points): 10 to 11 s each on 16 vCPUs (AMD EPYC).", "r²SCAN+rVV10 single point with band energies, 5 runs (10 atoms, 32 k-points): from 9 s (bands at 3 k-points) to 13 s (bands at 15 k-points) on 4 vCPUs (AMD EPYC), summing to 57 s.", "Together these used 23 vCPU-minutes."]}}